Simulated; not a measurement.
{"material": "amorphous SiO₂/largely crystalline HfO₂ with an oxide layer of 75% Dy and 25% Al", "family": "dipole layers between amorphous silica and largely crystalline hafnia", "design": {"dopant": "Dy", "codopant": "Al", "share": 25}, "added_cations_1e14_per_cm2": {"Al": 1.81, "Dy": 5.44}, "method": "Learned potentials made this structure. NEP89 quenched the two films, and PET-MAD relaxed them, and then, with every mass set to 25 u, melted the middle of the stack at 5000 K, held it at 3200 K for 4.5 ps, cooled it to 1400 K in 9 ps and then to 100 K, and relaxed it. r²SCAN in our DFT code at 500 eV (PAW, Γ point, dipole correction) then relaxed it for up to 12 steps, towards 0.12 eV/Å. Atoms tagged 0 stayed where the potentials put them, and those tagged 2 moved as one body. The undoped stacks' and crystalline oxides' values were calculated beforehand in our DFT code, with the same PAW files. A threshold shift is the vacuum step of a blank, which is the same stack with a layer of HfO₂, less this stack's. The learned potential is poor for open 4f shells, so it melted Y in place of Dy, and only the DFT relaxation tells the two apart. There Dy is trivalent, with its 4f electrons held in the core, so their levels are left out of the gap.", "check_against_measurements": "This method missed its check: for six elements, differences between mean shifts were 0.32 V off, where 0.25 was allowed and predicting no change gives 0.44. That supports a large change's direction, and not its size. The other quantities are unchecked. Measured with Al alone, in other stacks: +40 mV for each 10¹⁴/cm² (Suarez-Segovia et al., IEEE Electron Device Letters), and +0.12 V for 0.56 nm of its oxide (Zheng et al., IEEE Transactions on Electron Devices, 2022). Measured with Dy alone, in other stacks: about −0.25 V from a 1 nm cap, of which an unknown share reached the interface (Van Elshocht et al., Journal of Vacuum Science and Technology B 27, 209, 2009).", "limits": "There is no silicon channel, gate metal or fixed charge, and the layer was put at the interface by hand. The potentials have no explicit long-range electrostatics. PET-MAD's energies favour large dipoles more than r²SCAN's do, so it probably exaggerates differences between layers. The slab's free faces can set its gap. The melt's height is fixed by an assumed volume for each oxide, which the added thickness mostly repeats.", "note": "This is one small glass. Its step scatters from glass to glass by 0.6 to 1.2 V, depending on the layer, so only the mean of many is a prediction. A state's shares are as our DFT code divides it among the atoms, and another division would give other shares.", "caution": "Some of these results are doubtful; see the notes after them.", "zero_of_the_shifts": "The blank only adds HfO₂ to HfO₂, which should shift nothing, yet its vacuum step lies 0.26 ± 0.05 V from that of the stack with no layer, for an unknown cause. So the zero of these shifts is unsure by about that much, and those from the blank were mostly more negative than the measured ones.", "threshold_shift_of_all_cells_V": {"mean": -0.287, "standard_error": 0.082, "cells": 128, "mean_from_the_stack_with_no_layer": -0.023}, "r2SCAN": {"vacuum_step_hafnia_less_silica_eV": -0.835, "slab_gap_eV": 3.946, "highest_filled_state_shares": {"O": 0.94, "Si": 0.01, "Hf": 0.01, "Al": 0.0, "Dy": 0.04}, "lowest_empty_state_shares": {"O": 0.39, "Si": 0.0, "Hf": 0.61, "Al": 0.0, "Dy": 0.0}, "threshold_shift_V": -1.019, "largest_force_left_eV_per_angstrom": 0.786, "dopants": {"Al": {"effective_coordination_number": 4.99, "oxygen_bond_angstrom": 1.866, "share_of_its_oxygens_on_Si": 0.5, "share_of_its_oxygens_on_Hf": 0.38}, "Dy": {"effective_coordination_number": 5.51, "oxygen_bond_angstrom": 2.309, "share_of_its_oxygens_on_Si": 0.46, "share_of_its_oxygens_on_Hf": 0.5}}, "Si_O_Si_bridges": 41, "oxygens_on_one_Si": 14, "O_O_bonds": 0}, "structure_from_the_learned_potentials": {"cell_angstrom": [10.5, 10.5, 29.0], "elements": "O O O O O O O O O O Si O O Si O Si O Si Si Si O O Si O Si Si O O O O O O O O O Si Si Si Si O O O O Si Si Si Si O O O O O O Si O Si Si Si O Si Si O O O Si O O O O O O O Hf O O Hf O O O Hf Hf O Hf O Hf Hf Hf Hf O Hf O O Hf O O O Hf Hf Hf O O O O O O O O O O O O Hf Hf O Hf Hf O O O Hf O O Hf O O O O O Hf O O O O O O Hf O O Hf O O O O Hf O O Al O Al O O Dy Dy O O Dy O O Dy O Dy Dy O O", "tags": "00000010100110011001011100111000000101111111001101010010101110101011111111121122221111221121212211222221111222121122121111112121212212212211222211111111111111111111", "positions_angstrom": [[5.554, 1.892, 6.307], [6.562, 4.452, 5.799], [10.26, 9.547, 7.745], [0.335, 1.472, 8.863], [4.855, 10.169, 7.672], [3.696, 0.195, 5.331], [10.112, 3.254, 11.047], [0.95, 10.071, 5.418], [0.624, 8.551, 12.739], [6.982, 8.707, 7.773], [5.445, 3.518, 6.602], [5.243, 9.064, 12.855], [3.354, 9.368, 10.168], [2.313, 3.588, 6.235], [0.058, 5.784, 8.01], [3.475, 7.777, 9.737], [0.381, 5.896, 13.825], [0.138, 5.9, 6.396], [1.889, 1.726, 8.467], [6.271, 8.851, 11.626], [4.656, 7.613, 8.577], [2.066, 7.148, 9.22], [1.078, 4.479, 14.042], [7.98, 3.892, 9.847], [2.177, 0.62, 5.791], [10.296, 10.442, 9.073], [5.024, 5.356, 12.725], [4.491, 0.954, 11.783], [7.91, 1.819, 11.474], [8.821, 9.131, 5.714], [3.919, 3.954, 6.144], [5.776, 3.847, 8.191], [0.394, 7.495, 6.046], [2.238, 0.575, 7.4], [6.264, 9.827, 5.531], [4.885, 1.412, 13.36], [7.304, 8.705, 6.159], [3.261, 0.359, 10.911], [0.983, 5.933, 9.359], [9.842, 7.102, 18.001], [8.798, 0.068, 9.714], [5.95, 5.415, 10.105], [5.94, 9.346, 10.093], [0.735, 4.399, 11.16], [7.601, 5.665, 6.242], [6.919, 4.729, 8.995], [8.523, 0.352, 11.287], [1.349, 1.21, 16.483], [7.612, 5.646, 7.864], [4.017, 7.007, 11.06], [9.173, 5.46, 5.795], [9.929, 0.359, 12.12], [2.057, 3.175, 7.783], [10.387, 9.056, 6.202], [0.622, 9.601, 10.189], [5.102, 0.3, 6.188], [5.417, 6.16, 11.428], [5.566, 8.991, 8.537], [0.076, 5.919, 10.764], [0.661, 9.842, 11.806], [8.5, 3.348, 11.284], [7.103, 7.134, 5.704], [6.628, 7.264, 11.647], [1.957, 2.213, 5.369], [10.343, 6.708, 16.459], [1.336, 4.87, 5.885], [7.66, 9.659, 11.998], [9.098, 5.936, 15.795], [8.213, 4.036, 12.696], [1.726, 4.537, 9.855], [2.803, 1.445, 9.79], [4.091, 0.405, 14.411], [4.77, 3.27, 18.336], [1.198, 5.846, 16.628], [8.232, 7.196, 20.039], [1.306, 7.37, 22.136], [6.679, 7.155, 17.902], [8.459, 4.759, 19.245], [8.305, 6.004, 23.612], [10.056, 4.704, 23.241], [4.808, 2.12, 22.14], [4.808, 6.001, 23.609], [8.335, 8.542, 18.514], [8.234, 1.98, 19.958], [10.194, 5.846, 19.599], [8.024, 3.205, 17.985], [6.554, 9.953, 23.238], [6.558, 4.708, 23.239], [3.591, 1.664, 17.734], [6.572, 0.537, 19.536], [6.554, 8.481, 21.847], [6.452, 1.208, 13.805], [1.305, 2.119, 22.141], [6.732, 9.652, 17.996], [1.304, 8.81, 23.662], [8.304, 0.751, 23.616], [4.795, 8.5, 18.178], [9.911, 0.88, 19.433], [10.054, 9.955, 23.24], [3.057, 3.23, 21.855], [10.056, 3.231, 21.853], [8.303, 8.81, 23.659], [4.809, 3.561, 23.666], [1.324, 1.404, 19.889], [9.888, 9.937, 17.929], [4.886, 7.191, 19.948], [1.134, 4.586, 19.16], [4.802, 0.751, 23.611], [10.056, 8.48, 21.849], [3.056, 8.482, 21.849], [1.846, 9.632, 15.206], [8.305, 7.369, 22.134], [2.94, 5.773, 19.35], [1.367, 7.025, 20.035], [4.805, 7.369, 22.135], [3.057, 4.704, 23.242], [7.832, 3.55, 16.041], [1.306, 6.0, 23.61], [8.951, 0.384, 15.084], [6.479, 5.86, 19.518], [4.861, 5.165, 15.572], [2.941, 9.651, 18.11], [0.035, 10.224, 16.005], [3.583, 6.86, 17.731], [8.306, 3.562, 23.666], [8.357, 9.961, 19.92], [10.053, 5.952, 21.654], [6.327, 4.546, 17.93], [8.306, 2.118, 22.141], [4.765, 1.951, 20.004], [1.305, 3.558, 23.669], [3.048, 0.703, 21.655], [4.413, 2.886, 13.638], [3.056, 5.954, 21.655], [10.051, 0.702, 21.656], [3.195, 0.608, 19.486], [4.805, 8.809, 23.662], [6.553, 0.703, 21.655], [3.181, 0.167, 16.246], [4.78, 9.282, 16.293], [1.303, 0.75, 23.614], [6.557, 5.953, 21.652], [6.558, 3.232, 21.852], [3.054, 9.956, 23.24], [2.112, 0.064, 12.063], [7.347, 7.717, 14.733], [4.229, 4.532, 14.051], [9.866, 2.354, 17.973], [3.149, 5.881, 16.162], [3.192, 4.362, 17.614], [6.442, 1.939, 18.038], [6.886, 5.844, 15.979], [9.36, 7.3, 13.772], [10.277, 8.159, 15.681], [3.181, 7.072, 14.866], [1.202, 3.374, 17.0], [1.55, 4.086, 12.504], [0.172, 3.381, 14.842], [2.941, 8.584, 13.615], [2.535, 4.49, 14.843], [8.459, 2.481, 14.321], [6.4, 9.655, 14.789], [4.867, 9.898, 19.725], [4.657, 4.656, 19.8]]}, "structure_after_r2SCAN": {"cell_angstrom": [10.5, 10.5, 29.0], "elements": "O O O O O O O O O O Si O O Si O Si O Si Si Si O O Si O Si Si O O O O O O O O O Si Si Si Si O O O O Si Si Si Si O O O O O O Si O Si Si Si O Si Si O O O Si O O O O O O O Hf O O Hf O O O Hf Hf O Hf O Hf Hf Hf Hf O Hf O O Hf O O O Hf Hf Hf O O O O O O O O O O O O Hf Hf O Hf Hf O O O Hf O O Hf O O O O O Hf O O O O O O Hf O O Hf O O O O Hf O O Al O Al O O Dy Dy O O Dy O O Dy O Dy Dy O O", "tags": "00000010100110011001011100111000000101111111001101010010101110101011111111121122221111221121212211222221111222121122121111112121212212212211222211111111111111111111", "positions_angstrom": [[5.554, 1.892, 6.307], [6.562, 4.452, 5.799], [10.26, 9.547, 7.745], [0.335, 1.472, 8.863], [4.855, 10.169, 7.672], [3.696, 0.195, 5.331], [10.218, 3.277, 10.818], [0.95, 10.071, 5.418], [0.787, 8.312, 12.434], [6.982, 8.707, 7.773], [5.445, 3.518, 6.602], [5.181, 9.154, 12.717], [3.436, 9.348, 10.154], [2.313, 3.588, 6.235], [0.058, 5.784, 8.01], [3.532, 7.755, 9.774], [0.341, 5.811, 13.517], [0.138, 5.9, 6.396], [1.889, 1.726, 8.467], [6.299, 8.989, 11.578], [4.656, 7.613, 8.577], [2.103, 7.204, 9.238], [0.954, 4.376, 13.816], [7.993, 3.753, 9.667], [2.177, 0.62, 5.791], [10.296, 10.442, 9.073], [5.464, 5.709, 13.014], [4.559, 1.052, 11.588], [8.179, 1.918, 11.59], [8.821, 9.131, 5.714], [3.919, 3.954, 6.144], [5.776, 3.847, 8.191], [0.394, 7.495, 6.046], [2.238, 0.575, 7.4], [6.264, 9.827, 5.531], [4.815, 1.817, 13.061], [7.304, 8.705, 6.159], [3.312, 0.358, 10.851], [1.024, 5.994, 9.314], [9.46, 7.26, 17.327], [8.834, 0.088, 9.781], [6.091, 5.395, 10.223], [5.985, 9.429, 10.045], [0.832, 4.41, 11.033], [7.601, 5.665, 6.242], [6.919, 4.729, 8.995], [8.644, 0.396, 11.359], [1.04, 1.184, 15.929], [7.612, 5.646, 7.864], [4.145, 6.975, 11.091], [9.173, 5.46, 5.795], [10.05, 0.181, 12.159], [2.057, 3.175, 7.783], [10.387, 9.056, 6.202], [0.707, 9.608, 10.099], [5.102, 0.3, 6.188], [5.626, 6.257, 11.51], [5.566, 8.991, 8.537], [0.092, 5.912, 10.691], [0.798, 9.715, 11.716], [8.634, 3.443, 11.113], [7.103, 7.134, 5.704], [6.798, 7.429, 11.532], [1.957, 2.213, 5.369], [10.08, 6.782, 15.869], [1.336, 4.87, 5.885], [7.617, 9.844, 12.034], [8.879, 5.986, 15.152], [8.336, 4.336, 12.394], [1.849, 4.645, 9.776], [2.797, 1.441, 9.766], [3.881, 1.072, 14.156], [4.574, 3.671, 17.516], [0.925, 5.976, 16.229], [7.956, 7.517, 19.388], [1.058, 7.698, 21.487], [6.368, 7.418, 17.254], [8.281, 4.992, 18.789], [8.058, 6.332, 22.963], [9.808, 5.033, 22.592], [4.56, 2.448, 21.49], [4.56, 6.329, 22.959], [8.029, 8.766, 17.798], [7.993, 2.217, 19.328], [9.976, 6.11, 18.982], [7.823, 3.468, 17.502], [6.306, 10.281, 22.589], [6.311, 5.036, 22.59], [3.225, 2.017, 17.095], [6.305, 0.833, 18.853], [6.307, 8.809, 21.197], [6.324, 1.514, 13.586], [1.057, 2.447, 21.491], [6.466, 9.956, 17.12], [1.057, 9.138, 23.012], [8.056, 1.08, 22.966], [4.515, 8.692, 17.535], [9.659, 1.048, 18.791], [9.806, 10.283, 22.59], [2.809, 3.558, 21.205], [9.808, 3.559, 21.204], [8.055, 9.138, 23.009], [4.562, 3.889, 23.016], [1.082, 1.648, 19.163], [9.695, 10.027, 17.325], [4.617, 7.495, 19.322], [0.892, 4.795, 18.87], [4.555, 1.079, 22.962], [9.808, 8.808, 21.2], [2.808, 8.81, 21.2], [1.738, 9.643, 14.664], [8.057, 7.697, 21.484], [2.679, 6.025, 18.871], [1.111, 7.369, 19.384], [4.557, 7.697, 21.485], [2.809, 5.033, 22.592], [7.598, 3.799, 15.555], [1.059, 6.328, 22.96], [8.646, 0.448, 14.729], [6.261, 6.16, 18.914], [4.62, 4.783, 15.62], [2.767, 9.907, 17.546], [-0.173, 10.193, 15.402], [3.288, 7.057, 17.155], [8.059, 3.89, 23.016], [8.027, 10.209, 19.19], [9.805, 6.28, 21.004], [6.268, 4.84, 17.413], [8.058, 2.446, 21.492], [4.538, 2.251, 19.328], [1.057, 3.886, 23.019], [2.8, 1.031, 21.005], [4.398, 3.346, 12.956], [2.808, 6.282, 21.005], [9.804, 1.03, 21.006], [3.004, 0.925, 18.865], [4.558, 9.137, 23.013], [6.305, 1.031, 21.005], [2.914, 0.371, 15.689], [4.361, 9.232, 15.496], [1.055, 1.078, 22.964], [6.31, 6.281, 21.002], [6.311, 3.56, 21.202], [2.806, 10.284, 22.59], [2.212, -0.01, 12.016], [7.302, 7.951, 14.39], [4.077, 4.783, 13.898], [9.603, 2.49, 17.374], [2.773, 5.788, 15.895], [2.772, 4.606, 17.3], [6.201, 2.227, 17.385], [6.649, 5.974, 15.32], [9.231, 7.093, 13.17], [10.128, 8.174, 15.014], [3.217, 6.49, 14.278], [1.072, 3.254, 16.657], [1.615, 3.992, 12.354], [-0.049, 3.325, 14.523], [3.097, 8.424, 13.489], [2.298, 4.258, 14.762], [8.339, 2.614, 14.014], [6.464, 9.912, 14.623], [4.687, 10.165, 19.045], [4.494, 4.952, 19.114]]}, "notes_on_the_results": {"known_limit": "Where our DFT code holds a lanthanide's 4f shell in the core, it uses pslibrary's PAW files with an added f projector. That projector was set by agreement with VASP, so a repeat in VASP isn't wholly independent. "}, "run_times": ["melt and quench of 2 cells with the learned potential PET-MAD, 64 runs (164 atoms): 2,226 to 5,604 s each on 4 vCPUs (AMD EPYC, Intel Xeon).", "r²SCAN relaxation in our DFT code, 128 runs (164 atoms): 126 to 999 s each on 16 vCPUs (AMD EPYC, Intel Xeon).", "HSE06 single point in our DFT code, 4 runs (164 atoms): 630 to 1,630 s each on 16 vCPUs (AMD EPYC, Intel Xeon)."]}